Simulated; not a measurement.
{"formula": "YAl7N8", "space_group": "Cm", "property": "point defect", "of": {"defect": "N vacancy", "site": ["N", "2a", 0.7011, 0, 0.0124]}, "method": {"name": "HSE06 supercell at one k-point, with the atoms held where r²SCAN left them after a search in PBEsol, and corrected for its size", "program": "VASP 6.6.1, with our DFT code for the band gap and the permittivities, and pydefect 0.10.1 for the correction", "known_error": "Seven anion vacancies' levels were 0.5 eV from measured ones on average."}, "notes": ["VASP then ran HSE06 on six of the defect's structures and on the perfect cell, with the atoms held. Those are the states that were stable in r²SCAN or might become so, and the hybrid hasn't tested any other charge. The valence-band top is the perfect cell's highest level, moved by r²SCAN's step from its k-point to the true top, and the gap of 4.5 eV is HSE06's by our DFT code.", "The remaining notes are on the crystal's structure and ground state.", "The gap in r²SCAN is typically 20 to 30% too narrow, by our tests."], "caution": "Some of these results are doubtful; see the notes after them.", "structure": {"cell": {"a": 10.182, "b": 6.377, "c": 7.505, "beta": 132.21}, "sites": [["Y", "2a", 0, 0, 0], ["Al", "2a", 0.0957, 0, 0.6747], ["Al", "2a", 0.5066, 0, 0.017], ["Al", "2a", 0.5782, 0, 0.6701], ["Al", "4b", 0.2526, 0.2555, 0.5069], ["Al", "4b", 0.3453, 0.2474, 0.1841], ["N", "2a", 0.219, 0, 0.0078], ["N", "2a", 0.285, 0, 0.6752], ["N", "2a", 0.7011, 0, 0.0124], ["N", "2a", 0.7467, 0, 0.6391], ["N", "4b", 0.0348, 0.2706, 0.1953], ["N", "4b", 0.4445, 0.2547, 0.5126]], "relaxed_in": "r²SCAN", "starting_structure": "an ordered model of a disordered alloy, made by putting other elements into a structure from the Materials Project or the Crystallography Open Database and relaxing it with the learned potential PET-OMat"}, "values": {"host_band_gap_eV": 4.53, "stable_charges": [3, 2, 1, 0, -1], "further_charges_may_be_stable": true, "transition_levels": [{"charges": "+3/+2", "above_valence_band_eV": 1.27, "below_conduction_band_eV": 3.26}, {"charges": "+2/+1", "above_valence_band_eV": 1.39, "below_conduction_band_eV": 3.14}, {"charges": "+1/0", "above_valence_band_eV": 3.98, "below_conduction_band_eV": 0.55}, {"charges": "0/-1", "above_valence_band_eV": 4.06, "below_conduction_band_eV": 0.47}]}, "ground_state": {"method": "r²SCAN", "program": "our DFT code", "energy_above_hull_meV_per_atom": 152, "magnetic_order": "none"}, "notes_on_the_results": {"notes": ["Charges from +3 to −3 were calculated, in a supercell of 64 atoms whose images lie 9.8 Å apart. There, at one mean-value k-point, away from Γ, VASP relaxed 22 defect structures with PBEsol, and then, with r²SCAN, the best at each charge that the defect held. A relaxation stops, often at its first step in the second functional, once it is predicted to gain under 4 meV more in the first or 8 meV in the second, and that gain is counted. One that runs out of steps may have up to 50 meV left. The size correction (after Kumagai and Oba) uses a static permittivity of 8.8 to 10.2 by axis. Of three sites it is on the one that is lowest at a charge of +3, by 0.23 and 1.24 eV in PBEsol. Its other charges were started only there, and on another site its levels may differ. Of the six sites that N has, only three were calculated.", "As the Fermi level rises through the gap, the defect's charge seems to go from +3 to +2, then +1, then 0, then −1. (+3/+2) lies 1.27 eV above the valence-band top and 3.26 eV below the conduction-band bottom. (+2/+1) lies 1.39 eV above the valence-band top and 3.14 eV below the conduction-band bottom. (+1/0) lies 3.98 eV above the valence-band top and 0.55 eV below the conduction-band bottom. (0/−1) lies 4.06 eV above the valence-band top and 0.47 eV below the conduction-band bottom.", "Counting from the valence-band top, the study from r²SCAN's energies, in the same gap, has (+3/+2) at 1.24 eV; (+2/+1) at 1.49 eV; (+1/0) at 4.00 eV; (0/−1) at 4.23 eV.", "At a charge of +3, its 4 nearest Al (at first 1.96 to 2.00 Å away) move by 0.5 to 0.8 Å outwards. At a charge of +2, with one unpaired electron, its 4 nearest Al (at first 1.96 to 2.00 Å away) move by 0.3 to 0.8 Å outwards. At a charge of +1, its 4 nearest Al (at first 1.96 to 2.00 Å away) move by 0.1 to 0.8 Å outwards. At a charge of 0, with one unpaired electron, its 4 nearest Al (at first 1.96 to 2.00 Å away) move by up to 0.7 Å outwards. At a charge of −1, its 4 nearest Al (at first 1.96 to 2.00 Å away) move by under 0.05 Å on average.", "The study in r²SCAN has these doubts, which the hybrid hasn't tested. A separate search, for the crystal's doping limits or its neutral vacancies, which our DFT code relaxed from a learned potential's guesses, found this defect lower, with a formation energy at the valence-band top of −2.78 eV at a charge of +2, −1.55 eV at +1, 1.60 eV at 0, 5.51 eV at −1, 10.00 eV at −2 and 15.16 eV at −3, though perhaps on another site. So a stable charge or a level may be missing or wrong here.", "The charges +2 and 0 are stable by 0.06 eV at most, which is within this method's error, so they may not all be stable. HSE06 often makes so wide a gap too narrow, by a few tenths of an eV or, in the widest, by over 2 eV, so levels may lie further from one edge or both than is given, and one just inside the true gap may be missed."]}, "run_times": {"this_property": ["Our DFT code, r²SCAN single point (16 atoms, 45 k-points): 6 s on 4 vCPUs (AMD EPYC).", "Our DFT code, HSE06 single point with band energies (16 atoms, 3×3×3 k-mesh, bands at 1 k-point): 25 s on 16 vCPUs (AMD EPYC).", "Our DFT code, r²SCAN single point with band energies (16 atoms, 108 k-points, bands at 4 k-points): 12 s on 4 vCPUs (AMD EPYC).", "Our DFT code, r²SCAN DFPT Γ-point phonons, permittivity and Born charges with their ground state (16 atoms, 45 k-points, 45-point k-mesh for the density and further k-points of its own for the field's response): 26 s on 16 vCPUs (AMD EPYC).", "pydefect, finite-size charge corrections, 30 runs: 2 to 3 s each on 4 vCPUs (AMD EPYC), summing to 63 s.", "Its runs, timed or not, include those on the perfect crystal, and the semilocal search for the defect's structures."]}}